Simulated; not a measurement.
{"formula": "Ba2BeP2", "space_group": "Ibam", "property": "spin–orbit splittings at the band edges", "method": {"name": "r²SCAN with spin–orbit coupling", "program": "dft", "known_error": "In our tests on 11 semiconductors with no atom heavier than tellurium, r²SCAN's split-off energies were typically 5% under the measured ones (in Carrier and Wei, arXiv:cond-mat/0403409), while its gaps are usually too narrow, and its spin splittings have had only one test against measurement (Sakano et al., arXiv:1205.3005)."}, "notes": ["The bands, and so the gap, were made self-consistent with spin–orbit coupling, with no atom moved.", "The crystal has an inversion, which with time reversal keeps every level twofold, so no band's spins are split.", "Coordinates of k are in the reciprocal axes of the conventional cell."], "caution": "The crystal's structure or ground state is in some doubt; see the notes after the results.", "structure": {"cell": {"a": 6.646, "b": 13.024, "c": 6.109}, "sites": [["Ba", "8j", 0.1952, 0.3609, 0], ["Be", "4a", 0, 0, 0.25], ["P", "8j", 0.1818, 0.0976, 0]], "relaxed_in": "r²SCAN+rVV10", "starting_structure": "a calculated one, made by putting other elements into a structure from the Materials Project or the Crystallography Open Database and relaxing it with the learned potential PET-OMat"}, "values": {"r²SCAN_gap_without_the_coupling_eV": 0.74, "r²SCAN_gap_with_the_coupling_eV": 0.74, "valence_top_at": "near k = (0.5, 0, 0)", "conduction_bottom_at": "zone-boundary point k = (0, 1, 0)", "valence_spin_splitting_meV": 0, "valence_spin_splitting_coefficient_α_eV_Å": 0, "conduction_spin_splitting_meV": 0, "conduction_spin_splitting_coefficient_α_eV_Å": 0}, "ground_state": {"method": "r²SCAN+rVV10", "program": "dft", "energy_above_hull_meV_per_atom": 0, "magnetic_order": "none"}, "notes_on_the_results": {"notes": ["Without the coupling, neither edge is a threefold level that lies clear of the other bands, so no split-off energy is given.", "The remaining notes are on the crystal's structure and ground state.", "At its size, the gap in r²SCAN+rVV10 is typically 20 to 40% too narrow, by our tests, and can be under half the real one."]}, "run_times": {"this_property": ["r²SCAN single point, 2 runs (10 atoms): 6 s (32 k-points) and 11 s (147 k-points) on 4 vCPUs (AMD EPYC).", "r²SCAN single point with band energies (10 atoms, 96 k-points, bands at 97 k-points): 7 s on 16 vCPUs (AMD EPYC).", "r²SCAN single point with band energies (10 atoms, 96 k-points, bands at 11 k-points): 8 s on 4 vCPUs (AMD EPYC).", "r²SCAN+SOC single point with band energies (10 atoms, 48 k-points, with a search for the band edges over many further k-points): 9 s on 16 vCPUs (AMD EPYC).", "Together these used 5.9 vCPU-minutes."]}}